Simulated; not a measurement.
{"formula": "Rb2UI5Cl", "space_group": "I4mm", "property": "refractive index and optical absorption", "method": {"name": "r²SCAN+U by independent particles, moved to HSE06's gap, without excitons, local fields, phonons or spin–orbit coupling", "program": "dft", "known_error": "We have no test on magnets, and in our tests on 54 other crystals with direct gaps over 1.2 eV, it missed the refractive index measured below the gap by 3% on average."}, "notes": ["In a magnet one shift for all transitions is crude, and those within an ion's own shell, which colour many such crystals, are missing. With uranium, spin–orbit coupling could lower the edge by anything from almost nothing to about 1.2 eV, and no value from this spectrum is corrected for that. If p, d or f levels of uranium and I form a band edge, spin–orbit coupling mixes them, which can brighten a weak or forbidden transition, though not one that parity forbids, and can shrink the spread between polarisations. r²SCAN+U misplaces the f levels of uranium, so the transitions from or to them are unreliable.", "Spin–orbit coupling, which is left out, splits a partly filled f shell, and may change the gap and this spectrum markedly.", "The onsets share the error of HSE06's gap. We have no test on such magnets, and in our tests on four magnetic dioxides of actinides HSE06 missed the measured gap by 0.3 eV on average.", "The remaining notes are on the crystal's structure and ground state.", "The ground state's moments on uranium are the spins alone, without the orbital moments that spin–orbit coupling brings. The real moments on uranium, and their order, may be quite different, or they may vanish.", "In our tests on UO₂, CeO₂ and CeF₃, the gap in r²SCAN+U was about 1 to 3 eV too narrow (against the measured gaps in Chen and Kaltsoyannis, J. Phys. Chem. C 126, 11426, 2022; Lukens et al., Chemical Science, 2023; and Itoh et al., Journal of Luminescence, 2009).", "r²SCAN+U can choose the wrong magnetic order, or give one to a crystal that really has none."], "caution": "Some of these results are doubtful; see the notes after them.", "structure": {"cell": {"a": 8.456, "c": 11.446}, "sites": [["Rb", "4b", 0, 0.5, 0], ["U", "2a", 0, 0, 0.2456], ["I", "2a", 0, 0, 0.5093], ["I", "8c", 0.2522, 0.2522, 0.2528], ["Cl", "2a", 0, 0, 0.018]], "relaxed_in": "r²SCAN+U (U = 1 eV on uranium)", "starting_structure": "a calculated one from the Alexandria database"}, "values": {"refractive_index_at_long_wavelengths": 1.86, "electronic_permittivity": 3.47, "refractive_index_at_589_nm": 1.93, "refractive_index_at_589_nm_by_polarisation": {"across c": 1.95, "along c": 1.89}, "birefringence_at_long_wavelengths": 0.043, "birefringence_at_589_nm": 0.058, "abbe_number": null, "onset_of_direct_absorption_at_1_per_μm_eV": 2.69, "onset_above_band_gap_eV": 0.09, "onset_of_direct_absorption_at_10_per_μm_eV": 4.35, "direct_absorption_at_589_nm_per_μm": 0, "efficiency_of_an_ideal_solar_cell_0.5_μm_thick_by_direct_absorption_percent": 6.8}, "ground_state": {"method": "r²SCAN+U", "program": "dft", "energy_above_hull_meV_per_atom": 32, "magnetic_order": "antiferromagnetic", "kind_of_order_is_decided_in_this_method": false}, "notes_on_the_results": {"notes": ["Every transition is moved up by 1.22 eV, which makes the least direct gap 2.67 eV, as in HSE06. The band gap in HSE06 is 2.61 eV, and without phonons nothing is absorbed between the two.", "The transition across r²SCAN+U's least direct gap is weak: its Kane energy 2|p|²/m is 0.04 eV, as a mean over polarisations (0.06 across c and 0.00 along c). The first transition at that point whose mean Kane energy is 1 eV or more lies 2.62 eV higher.", "Some polarisation reaches 1 per μm at 2.67 eV, and at 2.80 eV all of them do, a spread of 0.13 eV. By axis, it is first reached at 2.68 eV across c and 2.80 eV along c.", "Up to 10 eV, the mean ε₂, smoothed by 0.1 eV, has peaks of 2.8 at 5.4 eV and 6.0 at 8.5 eV.", "The mean index rises by 0.0723 from 656 to 486 nm, for an Abbe number of 12.9, which doesn't count, since the crystal absorbs at or near those wavelengths.", "Sunlight (AM1.5G) offers 5.0 mA/cm² above the band gap of 2.61 eV, of which a film 500 nm thick on a mirror, with no reflection at its front, absorbs 3.2 by direct transitions. With only the radiative loss of a perfect absorber with that gap, a film's efficiency would be 6.8%.", "The order of its spins splits polarisations that the given structure makes alike, so the spread of the onsets is unsure, and the birefringence may owe something to that order.", "The remaining notes are on the crystal's structure and ground state.", "The magnetic order is undecided, since the lowest states are too close to rank with confidence. The spins lie 8.3 Å or more apart and hardly couple, so they would be paramagnetic at all but the lowest temperatures."]}, "run_times": {"this_property": ["HSE06 single point with band energies, 2 runs (18 atoms, 8 k-points, bands at 5 k-points, spin-polarised): 9.2 to 13 min each on 32 vCPUs (Intel Xeon).", "PBEsol+U single point, 2 runs (18 atoms, 4 k-points, spin-polarised): 11 to 27 s each on 4 vCPUs.", "PBEsol+U search for the lowest filling of the orbitals (18 atoms, 4 k-points, spin-polarised, light settings): 7.3 min on 4 vCPUs (Intel Xeon).", "r²SCAN+U single point with independent-particle optics, 2 runs (18 atoms, 64 k-points, spin-polarised): 2.3 min (1 k-point for the optics, 58 empty bands) and 78 min (158 empty bands, k·p interpolation between the k-points) on 16 vCPUs (Intel Xeon).", "Together these used 33 vCPU-hours."]}}